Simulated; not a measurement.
{"formula": "Cu3CoS4", "space_group": "P-43m", "property": "Bader charges", "method": {"name": "r²SCAN, with Bader's analysis of the density", "program": "our DFT code", "known_error": "In our tests on over 100 crystals, our DFT code's and VASP's mean charges of an element differed by 0.01 e in the median, and by about 0.3 e at most, in perchlorates, where our DFT code's match a calculation with all the electrons."}, "notes": ["A Bader charge is not an oxidation state: in a salt it's usually smaller, and in an alloy it also counts how the atoms share the space.", "Our own script averages the atoms' charges, and gives any maximum of the density on a bond between two like atoms of a non-metal or metalloid to those atoms.", "Electrons between the atoms, as in an electride, count as an atom's unless the density has a maximum there.", "The remaining notes are on the crystal's structure and ground state.", "Without a U, r²SCAN can turn an insulating sulfide or selenide with moments into a metal, as r²SCAN did GaV₄S₈ in our tests, though most such metals had no gap in HSE06 either.", "r²SCAN can give a metal moments that are too large, or that the real one lacks, and can choose the wrong order."], "caution": "The crystal's structure or ground state is in some doubt; see the notes after the results.", "structure": {"cell": {"a": 5.277}, "sites": [["Cu", "3c", 0, 0.5, 0.5], ["Co", "1b", 0.5, 0.5, 0.5], ["S", "4e", 0.2549, 0.2549, 0.2549]], "relaxed_in": "r²SCAN", "starting_structure": "a calculated one from the Alexandria database"}, "values": {"mean_charges_e": {"Cu": 0.61, "Co": 0.81, "S": -0.66}, "mean_basin_volumes_Å3": {"Cu": 12.6, "Co": 10.4, "S": 24.7}}, "ground_state": {"method": "r²SCAN", "program": "our DFT code", "energy_above_hull_meV_per_atom": 107, "magnetic_order": "antiferromagnetic"}, "notes_on_the_results": {"notes": ["The remaining notes are on the crystal's structure and ground state.", "Another structure of this formula, one built by analogy in space group I-42m, lies 69 meV per atom below the crystal.", "The Co ions lie on a symmetry axis and, by a rough count from the net moment, may have their d level partly filled, and no run started from a Jahn–Teller distortion that alternates from ion to ion. So r²SCAN could have missed a gap that needs such a distortion, or an order of the orbitals or charges.", "In its magnetic order, a distortion strains the crystal by up to 2.0%, which is averaged out in the structure that is given."]}, "run_times": {"this_property": ["Our DFT code, r²SCAN single point with Bader charges (16 atoms, 294 k-points, spin-polarised): 35 s on 16 vCPUs (Intel Xeon)."]}}